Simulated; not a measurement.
{"conductor": "NiSi (MnP type)", "space_group": "Pnma", "grain_boundary": "asymmetric 104° boundary (2 -3 5)/(-1 0 -1)", "guest": "O", "series": ["3.16 guests per nm² at the asymmetric 104° boundary (2 -3 5)/(-1 0 -1) of NiSi (MnP type)"], "method_of_the_energies": "Plane-wave PAW DFT in our DFT code, at 0 K, without vibrations or spin–orbit coupling. The periodic cell has 324 atoms, and two boundaries about 15 Å apart, which an inversion makes alike. r²SCAN relaxed its atoms (to 0.015 eV/Å, on a coarser mesh, and without the program's test for saddles) and its third vector. The energies are single points on a mesh of 16 k-points in the whole zone, in a single layer along the normal, with a Gaussian smearing of 0.15 eV extrapolated to none, and with the search for lower electronic states on. Those in PBEsol and RPBE are on r²SCAN's structures, scaled evenly to each method's own bulk volume. The plane waves fade out smoothly around 540 eV in r²SCAN, 510 eV in PBEsol and 510 eV in RPBE. The segregation energy is the mean cost of moving a guest to the boundary from the perfect crystal, so a negative one favours the boundary. In the perfect crystal the guest is taken as an added atom, and has the lowest of 4 forms that r²SCAN relaxed, in holes that a learned potential proposed, or from starts based on forms that our separate searches had found in other cells. That cell is fixed, and has 144 sites and 74 k-points. Any of the host's formula units that are gained or lost count at the bulk's energy. The clean boundary has the same cutoffs and k-points.", "method_of_the_resistance": "Landauer transmission at zero bias between two semi-infinite perfect crystals, from plane-wave PAW DFT in our DFT code, in r²SCAN, PBEsol and LAK (the meta-GGA of Lebeda, Aschebrock and Kümmel), all on one structure. The junction's potential comes from a slab of 483 atoms, with about 15 Å or more of each crystal, k-points that span 38 Å or more, a Gaussian smearing of 0.1 eV and no search for lower electronic states. Each crystal's potential comes from a bulk run of its own. The plane waves fade out smoothly around 540 eV in r²SCAN, 510 eV in PBEsol and 570 eV in LAK. The conductance per area, G, is averaged over the electrons' energies at 300 K, with the atoms at rest, and is summed over 38 inequivalent k-points in r²SCAN, on a fixed mesh of 12×6. With G₁ and G₂ the perfect crystals' ballistic conductances, the specific resistance is 1/G − (1/G₁ + 1/G₂)/2, a formula that takes the arriving electrons' directions to be randomised. 1 fΩ m² is 10⁻¹⁵ Ω m². The junction is one boundary of the periodic cell, cut midway to the next on each side, and not relaxed again. The program's second, refined self-consistent run was left out.", "structure_found_by": "The clean boundary is the lowest that r²SCAN relaxed after a search on learned potentials. Each of its repeats was given 4 guests. 4 independent searches, and one more from their best, made 6,428 trials on the learned PET-MAD-XS, many with annealing, that varied the guests' places and the host's atoms. The learned PET-MAD ranked the best, and another learned potential annealed the lowest again. r²SCAN relaxed 22 candidates, and this is the lowest that ended soundly, as the relaxation's mesh ranked them. No larger repeat was tried, and the search kept the boundary to a layer about 10 Å thick. The host could rebuild, so the added resistance includes any change of the host's own form, and the segregation energy any gain that the clean boundary's search had missed.", "tests": "For three lone O and C atoms at such boundaries in Ru and Cu, finer meshes at the boundary changed the segregation energy by at most 0.025 eV (2.5%). A finer sum over k-points, with 15 Å of each crystal in place of 11, changed the added resistance by at most 3% of itself. Thicker grains weren't tested with a guest. Without one, grains about 1.7 times as thick changed the resistance by 7% in MoSi2, by 4% in Cu and by under 2% in seven other conductors. On 15 ordered grain boundaries in 11 conductors, 25 Å of each crystal in the slab changed the resistance by at most 0.5%. As a second code, SIESTA with TBtrans repeated 21 of our smaller general boundaries and faults in PBEsol, on the same structures and by the same formula. Of those, 9 had guests, and all were drawn at random. Our DFT code's whole resistance differed from SIESTA's by a median 0.9%, and by at most 19%.", "lab_check": "We found no usable measurement of what a known amount of an impurity adds to a boundary's resistance. On elemental metals' clean boundaries this method missed its lab check, as in earlier studies, since real polycrystals resisted up to several times as much. These energies haven't been compared with measurements.", "geometry": {"chosen": "At random, from the boundaries with unlike planes on the two sides that fit a small periodic cell, are turned by over 15° and lie over 10° from a symmetric one. It stands for a general boundary, but isn't a draw from a real film's.", "lower grain": {"plane": "(2 -3 5)", "along_x": "[1 -1 -1]"}, "upper grain": {"plane": "(-1 0 -1)", "along_x": "[1 -1 -1]"}, "disorientation_deg": 104, "that_smallest_equivalent_rotation's_axis_from_the_boundary's_normal_deg": 90, "largest_strain_of_either_grain_in_the_plane_percent": 0.02, "r²SCAN_lattice_constants_A": [5.111, 3.345, 5.569]}, "doubts": ["Some of these results are doubtful; see the notes after them."], "guests_per_nm2": 3.16, "segregation_energy_eV": {"r²SCAN": -2.77, "PBEsol": -2.48, "RPBE": -2.54}, "resistance": {"r²SCAN": {"specific_resistance_fOhm_m2": 2.38, "conductance_per_fOhm_m2": 0.2473, "perfect_crystal's_ballistic_conductance_per_fOhm_m2": {"lower grain": 0.578, "upper grain": 0.624}, "percent_of_channels_reflected": {"lower grain": 57.2, "upper grain": 60.4}, "percent_that_must_reflect_for_want_of_a_channel_at_the_same_wavevector_of_this_cell": {"lower grain": 2.0, "upper grain": 9.0}, "change_in_the_resistance_on_every_other_k_point_percent": -0.8}, "PBEsol": {"specific_resistance_fOhm_m2": 2.29, "conductance_per_fOhm_m2": 0.2539, "perfect_crystal's_ballistic_conductance_per_fOhm_m2": {"lower grain": 0.584, "upper grain": 0.632}, "percent_of_channels_reflected": {"lower grain": 56.5, "upper grain": 59.8}, "percent_that_must_reflect_for_want_of_a_channel_at_the_same_wavevector_of_this_cell": {"lower grain": 2.0, "upper grain": 10.0}, "change_in_the_resistance_on_every_other_k_point_percent": -0.1}, "LAK": {"specific_resistance_fOhm_m2": 2.46, "conductance_per_fOhm_m2": 0.2417, "perfect_crystal's_ballistic_conductance_per_fOhm_m2": {"lower grain": 0.574, "upper grain": 0.617}, "percent_of_channels_reflected": {"lower grain": 57.9, "upper grain": 60.8}, "percent_that_must_reflect_for_want_of_a_channel_at_the_same_wavevector_of_this_cell": {"lower grain": 2.0, "upper grain": 9.0}, "change_in_the_resistance_on_every_other_k_point_percent": -0.3}}, "its_range_across_methods_as_percent_of_their_mean": 7.0, "resistivity_that_one_such_boundary_across_a_line_every_10_nm_would_add_uOhm_cm": {"r²SCAN": 23.8, "PBEsol": 22.9, "LAK": 24.6}, "the_clean_boundary": {"r²SCAN_energy_J_m2": 0.93, "specific_resistance_fOhm_m2": {"r²SCAN": 1.94, "PBEsol": 1.85, "LAK": 2.01}}, "added_resistance": {"fOhm_m2": {"r²SCAN": 0.44, "PBEsol": 0.44, "LAK": 0.45}, "as_percent_of_the_clean": {"r²SCAN": 22.7, "PBEsol": 23.9, "LAK": 22.3}, "agreement": "Every method has the resistance rise.", "fOhm_m2_on_every_other_k_point": {"r²SCAN": 0.45, "PBEsol": 0.45, "LAK": 0.46}}, "the_boundary": {"about": "In r²SCAN, against the perfect crystal with as many atoms. An atom is disturbed if its dozen or so nearest neighbours lie, as a root mean square, over 0.23 Å from their places on either side, where one of the wrong element counts as missing. Those counts, the distances and the holes are of the host's atoms alone. A guest's neighbours reach to 1.25 times its shortest bond to another element, allowing for the atoms' sizes.", "guests": [{"height_over_the_boundary's_plane_A": -0.4, "neighbours_A": [["Si", 1.67], ["Si", 1.7], ["Ni", 2.12]], "Voronoi_volume_A3": 11.7, "Bader_charge_e": -1.65}, {"height_over_the_boundary's_plane_A": -0.2, "neighbours_A": [["Si", 1.65], ["Si", 1.66]], "Voronoi_volume_A3": 12.7, "Bader_charge_e": -1.69}, {"height_over_the_boundary's_plane_A": -0.4, "neighbours_A": [["Si", 1.64], ["Si", 1.64]], "Voronoi_volume_A3": 14.4, "Bader_charge_e": -1.69}, {"height_over_the_boundary's_plane_A": -1.1, "neighbours_A": [["Si", 1.64], ["Si", 1.66], ["Ni", 2.17]], "Voronoi_volume_A3": 12.1, "Bader_charge_e": -1.66}], "the_guest_in_the_bulk": {"sort": "an added atom, 1.2 Å from a site of Ni, which leaves 1 Ni over 1 Å from any site", "neighbours_A": [["Si", 1.73], ["Si", 1.81], ["Si", 1.81]], "Voronoi_volume_A3": 10.6, "Bader_charge_e": -1.76}, "host's_atoms_gained_by_each_repeat": -2, "with_the_guests": {"repeat's_area_A2": 126.4, "excess_volume_A3_per_A2": 0.48, "disturbed_atoms_per_nm2": 52.2, "thickness_of_their_layer_A": 8.3, "change_in_pairs_within_2.52_A_per_nm2": {"Si–Si": 0.0, "Si–Ni": -21.4, "Ni–Ni": 9.5}, "shortest_distances_A": {"Si–Si": {"here": 2.55, "in_the_bulk": 2.65}, "Si–Ni": {"here": 2.16, "in_the_bulk": 2.26}, "Ni–Ni": {"here": 2.44, "in_the_bulk": 2.64}}, "roomiest_hole's_distance_to_its_atoms_A": {"here": 2.5, "in_the_bulk": 1.93}}, "clean": {"repeat's_area_A2": 126.4, "excess_volume_A3_per_A2": 0.2, "disturbed_atoms_per_nm2": 48.3, "thickness_of_their_layer_A": 6.7, "change_in_pairs_within_2.52_A_per_nm2": {"Si–Si": 1.6, "Si–Ni": -14.2, "Ni–Ni": 7.9}, "shortest_distances_A": {"Si–Si": {"here": 2.36, "in_the_bulk": 2.65}, "Si–Ni": {"here": 2.2, "in_the_bulk": 2.26}, "Ni–Ni": {"here": 2.42, "in_the_bulk": 2.64}}, "roomiest_hole's_distance_to_its_atoms_A": {"here": 2.14, "in_the_bulk": 1.93}}}, "structure": {"repeat_in_the_plane_A": [[8.2657, 0.0, 0.0], [-1.4951, 15.2944, 0.0]], "lower_crystal": {"fills_the_heights_below_A": -0.118, "vectors_A": [[8.2657, 0.0, 0.0], [-1.4951, 15.2944, 0.0], [-1.8056, -5.7854, 0.753]], "atoms_A": [["Ni", 1.234, 1.689, 2.041], ["Ni", 3.964, 3.693, -0.242], ["Ni", 5.085, 5.758, 0.972], ["Ni", 2.355, 3.754, 3.254], ["Si", 4.046, 1.32, 0.018], ["Si", 1.943, 3.712, 0.986], ["Si", 2.272, 6.127, 2.994], ["Si", 4.376, 3.735, 2.026]]}, "atoms_between_A": [["Si", 4.002, 1.33, -0.033], ["Si", 2.769, 13.964, 0.033], ["Si", 3.814, 9.485, 0.319], ["Ni", 6.953, 11.558, 0.349], ["Ni", 2.882, 11.6, 0.385], ["Si", 1.213, 0.002, 0.51], ["Ni", 0.705, 13.205, 0.614], ["Ni", 4.884, 13.27, 0.64], ["Si", 0.902, 8.225, 0.807], ["Si", 1.865, 3.719, 0.828], ["Ni", 5.03, 5.779, 0.872], ["Ni", 0.938, 5.841, 0.879], ["Si", 0.82, 10.848, 0.893], ["Ni", 3.016, 7.486, 1.268], ["Ni", 7.118, 7.433, 1.271], ["Si", 7.136, 5.04, 1.366], ["Si", 7.311, 2.388, 1.375], ["Si", 6.225, 9.561, 1.405], ["Ni", 1.762, 15.273, 1.703], ["Ni", 7.451, 0.04, 1.737], ["Si", 6.936, 13.251, 1.86], ["Si", 4.271, 3.721, 1.874], ["Ni", 5.251, 1.631, 1.949], ["Ni", 1.172, 1.71, 1.972], ["Si", 3.884, 14.577, 2.329], ["Si", 4.124, 11.935, 2.394], ["Si", 5.096, 7.443, 2.463], ["Ni", 0.018, 9.53, 2.598], ["Ni", 4.208, 9.565, 2.617], ["Si", 1.075, 13.286, 2.898], ["Ni", 2.038, 11.168, 2.926], ["Si", 2.157, 6.193, 2.929], ["Ni", 6.236, 11.229, 2.953], ["Ni", 6.316, 3.716, 3.054], ["Ni", 2.243, 3.821, 3.07], ["Si", 2.163, 8.821, 3.139], ["Si", 3.199, 1.678, 3.158], ["Ni", 0.083, 5.436, 3.347], ["Ni", 4.279, 5.425, 3.365], ["Si", 7.509, 7.566, 3.583], ["Si", 0.198, 3.087, 3.61], ["Si", 0.377, 0.359, 3.744], ["Ni", 3.124, 13.209, 4.061], ["Ni", -0.936, 13.321, 4.142], ["Si", 0.007, 11.199, 4.158], ["Si", 5.612, 1.667, 4.235], ["Ni", 5.082, 14.884, 4.274], ["Ni", 1.003, 14.952, 4.442], ["Si", 6.295, 5.407, 4.527], ["Si", 5.439, 9.96, 4.714], ["Ni", 5.517, 7.572, 4.746], ["Si", 5.275, 12.571, 4.748], ["Ni", 1.324, 7.489, 4.761], ["Si", 3.442, 4.107, 5.069], ["Si", 3.444, 6.759, 5.114], ["Ni", 7.619, 1.883, 5.227], ["Ni", -0.727, 9.186, 5.232], ["Si", 2.43, 11.192, 5.241], ["Ni", 3.406, 9.086, 5.278], ["Ni", 3.601, 1.741, 5.381], ["Si", 3.175, 14.879, 5.532], ["Si", 0.337, 5.491, 5.64], ["Ni", 1.372, 3.447, 5.654], ["Ni", 5.52, 3.425, 5.666], ["Si", 1.509, 1.212, 5.863], ["Si", 0.426, 13.396, 6.133], ["Ni", 0.366, 11.172, 6.413], ["Ni", 4.479, 11.169, 6.416], ["Si", 1.434, 9.141, 6.526], ["Ni", 2.427, 5.475, 6.679], ["Ni", 2.608, 12.894, 6.716], ["Ni", 6.514, 5.543, 6.755], ["Si", 7.585, 3.497, 6.856], ["Si", 6.735, 7.839, 6.91], ["O", 0.27, 0.873, 6.916], ["Ni", 4.593, 7.114, 7.061], ["Si", 6.547, 10.42, 7.081], ["Ni", 0.631, 7.133, 7.145], ["Ni", 1.767, 15.22, 7.154], ["Si", 4.451, 4.555, 7.38], ["Si", 4.48, 1.871, 7.42], ["O", 5.669, 14.055, 7.551], ["O", -0.026, 14.169, 7.577], ["O", 5.988, 1.268, 7.778], ["Si", 4.041, 9.343, 7.842], ["Si", 5.315, 12.523, 8.028], ["Si", -1.378, 15.017, 8.077], ["Si", 1.792, 3.759, 8.091], ["Si", 2.842, 6.862, 8.378], ["Si", 1.28, 11.038, 8.47], ["Ni", 3.393, 11.761, 8.882], ["Ni", -0.897, 11.58, 8.883], ["Ni", 6.112, 8.869, 8.887], ["Si", 7.102, 5.045, 8.894], ["Ni", 2.037, 8.92, 8.919], ["Si", 2.56, 13.944, 8.937], ["Si", -0.063, 7.934, 9.076], ["Ni", 3.726, 3.095, 9.075], ["Ni", -0.166, 3.113, 9.087], ["Ni", 0.979, 5.734, 9.18], ["Ni", 5.018, 5.768, 9.193], ["Si", 6.419, 1.564, 9.348], ["Ni", 0.059, 0.539, 10.164], ["Ni", 4.467, 0.617, 10.257], ["Si", 2.346, 1.694, 10.27], ["Ni", 1.337, 12.459, 10.299], ["Ni", 5.421, 12.524, 10.366], ["Ni", 4.2, 9.676, 10.372], ["Si", -0.784, 13.368, 10.394], ["Ni", 0.193, 9.775, 10.407], ["Ni", 5.893, 3.635, 10.455], ["Ni", 7.105, 6.651, 10.558], ["Ni", 1.716, 3.788, 10.562], ["Si", 6.322, 10.463, 10.598], ["Ni", 2.951, 6.737, 10.601], ["Ni", 0.8, 14.853, 10.603], ["Si", 5.069, 7.584, 10.651], ["Si", 3.826, 4.623, 10.766], ["Si", 4.88, 14.79, 10.883], ["Si", 3.395, 11.758, 11.155], ["Si", 2.173, 8.841, 11.224], ["Si", 7.92, 2.728, 11.304], ["Si", 0.885, 5.823, 11.389], ["Si", 2.471, 14.106, 11.831], ["Si", 5.289, 1.965, 11.898], ["Si", -0.189, 8.104, 12.029], ["Si", 1.081, 11.062, 12.047], ["Si", 6.76, 4.996, 12.078], ["Si", 1.073, 0.123, 12.462], ["Si", 6.47, 12.302, 12.505], ["Si", 5.151, 9.291, 12.595], ["Si", 2.582, 3.19, 12.609], ["Ni", 3.229, 0.99, 12.631], ["Ni", 0.318, 13.229, 12.634], ["Ni", 7.293, 0.963, 12.649], ["Ni", 4.417, 13.246, 12.671], ["Si", 3.908, 6.302, 12.698], ["Ni", -0.99, 10.151, 12.766], ["Ni", 4.703, 4.119, 12.821], ["Ni", 6.014, 7.183, 12.834], ["Ni", 3.114, 10.177, 12.841], ["Ni", 1.839, 7.241, 12.892], ["Ni", 0.522, 4.134, 12.896], ["Ni", 6.584, 14.12, 14.035], ["Ni", 1.202, 1.888, 14.066], ["Ni", 2.41, 14.139, 14.107], ["Ni", 5.298, 1.928, 14.146], ["Ni", 5.274, 11.066, 14.17], ["Ni", 2.625, 5.028, 14.228], ["Si", 4.531, 15.044, 14.256], ["Ni", 3.973, 8.063, 14.258], ["Ni", 1.082, 11.094, 14.264], ["Si", 7.407, 2.812, 14.297], ["Ni", 6.687, 5.03, 14.313], ["Ni", -0.218, 8.082, 14.313], ["Si", 3.212, 11.988, 14.327], ["Si", 0.556, 5.923, 14.452], ["Si", 1.906, 8.958, 14.491], ["Si", 3.214, 0.989, 14.884], ["Si", 0.343, 13.25, 14.89], ["Si", -0.97, 10.192, 15.039], ["Si", 4.627, 4.096, 15.07], ["Si", 5.996, 7.172, 15.099]], "upper_crystal": {"fills_the_heights_above_A": 15.357, "vectors_A": [[-1.3541, -3.0589, 0.0], [6.9116, -3.0589, 0.0], [-3.16, 1.3985, 3.7652]], "atoms_A": [["Ni", -1.394, 17.707, 16.499], ["Ni", 1.336, 14.669, 16.557], ["Ni", 2.458, 14.173, 14.214], ["Ni", -0.272, 17.21, 14.156], ["Si", 1.418, 16.462, 18.135], ["Si", -0.684, 15.563, 15.716], ["Si", -0.355, 15.418, 12.578], ["Si", 1.748, 16.316, 14.997]]}}, "notes_on_the_results": {"doubts": ["The host has changed its form, which the added resistance includes. With the guests taken out again, r²SCAN relaxes it to 2.07 eV a repeat above the clean form, where it has 2.06 fΩ m² against the clean form's 1.94.", "Atoms in the middle between the two boundaries lie up to 0.2 Å from the crystal's sites, so the junction is strained where it meets the perfect crystals, and a longer cell may give other values.", "In r²SCAN, PBEsol and LAK: a crystal's potential in the slab strays from its bulk's by over 0.15 eV somewhere, so the slab may be too short."]}, "run_times": ["search for the boundary's low forms, on the learned potentials PET-MAD-XS and PET-MAD, 5 runs: 7,951 to 7,994 s each on 32 vCPUs (AMD EPYC, Intel Xeon).", "anneals by molecular dynamics, and relaxations with a learned potential, and not DFT, 3 runs (320 to 328 atoms): 344 to 390 s each on one shared H100.", "r²SCAN relaxation of a form of the boundary, in our DFT code, 22 runs (320 to 328 atoms): 300 to 986 s each on 16 vCPUs (AMD EPYC, AMD EPYC 9755, Intel Xeon, Intel Xeon 6975P-C).", "r²SCAN single points of the grains' perfect crystals, in our DFT code (8 atoms): 9 s on one H200.", "r²SCAN relaxation of the clean boundary, in our DFT code (320 atoms): 12 s on one H200.", "relaxations of the guest in the perfect crystal's holes, on the learned potential PET-MAD (145 atoms): 214 s on 32 vCPUs (AMD EPYC).", "r²SCAN relaxation of the guest in the perfect crystal, in our DFT code, 3 runs (145 atoms): 10 to 13 s each on one H200.", "r²SCAN relaxation of the guest in the perfect crystal, in our DFT code (145 atoms): 12 s on one H100.", "r²SCAN single point of the perfect supercell, in our DFT code, 2 runs (144 atoms): 12 to 39 s each on one H200.", "r²SCAN single point of the guest in the perfect crystal, in our DFT code (145 atoms): 78 s on one H200.", "r²SCAN single point of the guest in the perfect crystal, in our DFT code, 3 runs (145 atoms): 72 to 86 s each on one H100.", "PBEsol relaxation of the bulk, in our DFT code (8 atoms): 23 s on 16 vCPUs (AMD EPYC).", "PBEsol single point of the guest in the perfect crystal, in our DFT code (145 atoms): 44 s on one H100.", "PBEsol single point of the perfect supercell, in our DFT code (144 atoms): 33 s on one H200.", "RPBE relaxation of the bulk, in our DFT code (8 atoms): 23 s on 16 vCPUs (AMD EPYC).", "RPBE single point of the guest in the perfect crystal, in our DFT code (145 atoms): 45 s on one H100.", "RPBE single point of the perfect supercell, in our DFT code (144 atoms): 41 s on one H200.", "r²SCAN single point of the bicrystal with its guests, in our DFT code (324 atoms): 83 s on one H100.", "r²SCAN single points of the grains' perfect crystals, in our DFT code (8 atoms): 22 s on one H100.", "PBEsol single point of the bicrystal with its guests, in our DFT code (324 atoms): 39 s on one H100.", "PBEsol single points of the grains' perfect crystals, in our DFT code (8 atoms): 15 s on one H100.", "RPBE single point of the bicrystal with its guests, in our DFT code (324 atoms): 38 s on one H100.", "RPBE single points of the grains' perfect crystals, in our DFT code (8 atoms): 19 s on one H100.", "r²SCAN single point of the bicrystal, in our DFT code (320 atoms): 73 s on one H100.", "PBEsol single point of the bicrystal, in our DFT code (320 atoms): 36 s on one H100.", "RPBE single point of the bicrystal, in our DFT code (320 atoms): 36 s on one H100.", "r²SCAN transmission in our DFT code, 3 runs (479 to 483 atoms): 273 to 349 s each on one H100.", "PBEsol transmission in our DFT code, 2 runs (481 to 483 atoms): 258 to 293 s each on one H100.", "LAK transmission in our DFT code, 2 runs (481 to 483 atoms): 493 to 511 s each on one H100.", "r²SCAN relaxation of the boundary with its guests taken out again, in our DFT code (316 atoms): 27 s on one H100."]}